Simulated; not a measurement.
{"formula": "NiSeO2", "space_group": "P1", "property": "effective masses", "method": {"name": "r²SCAN+U without spin–orbit coupling or phonons, as the bare bands' conductivity masses, averaged over each edge's carriers at 300 K", "program": "The DFT code and BoltzTraP2 26.3.1"}, "notes": ["A carrier's mass is the harmonic mean over directions.", "The distance to the next band is the least at one k-point, among the states within 0.1 eV of the edge.", "The moments are held in their order, which a real crystal may have lost at 300 K. Another order, even of nearly the same energy, can halve or double a heavy mass.", "Values are capped at 50 mₑ. A heavier mass is only rough, and the interpolation's noise can make it far too light.", "These masses can depend strongly on the U, and with the same U two codes differed by a quarter in one of our tests. Real carriers in such a crystal may hop as small polarons, which are left out.", "The remaining notes are on the crystal's structure and ground state.", "In our tests on oxides of divalent Mn or Ni, the gap in r²SCAN with a U was mostly too narrow, by up to 1.8 eV.", "r²SCAN+U can choose the wrong magnetic order, or give one to a crystal that really has none."], "caution": "Some of these results are doubtful; see the notes after them.", "values": {"electron_mass_mₑ": 4.3, "electron_masses_by_direction_mₑ": {"at 6° from a": 1.7, "at 9° from the normal to the ac plane": 10, "at 4° from the normal to the ab plane": 32}, "electron_density_of_states_mass_mₑ": 8.0, "effective_density_of_conduction_states_at_300_K_per_cm3": 5.7e+20, "distance_to_the_next_conduction_band_of_its_spin_eV": 0.25, "hole_mass_mₑ": 2.4, "hole_masses_by_direction_mₑ": {"at 5° from a": 1.1, "at 9° from b": 3.5, "normal to the ab plane": "over 50"}, "hole_density_of_states_mass_mₑ": 4.9, "effective_density_of_valence_states_at_300_K_per_cm3": 2.8e+20, "distance_to_the_next_valence_band_of_its_spin_eV": 0.47}, "structure": {"cell": {"a": 3.551, "b": 5.458, "c": 7.013, "alpha": 82.56, "beta": 62.29, "gamma": 94.15}, "sites": [["Ni", "1a", 0, 0, 0], ["Ni", "1a", 0.5244, 0.3793, 0.4029], ["Se", "1a", 0.2404, 0.8917, 0.2679], ["Se", "1a", 0.8688, 0.4967, 0.859], ["O", "1a", 0.1924, 0.2857, 0.7199], ["O", "1a", 0.2106, 0.7567, 0.8008], ["O", "1a", 0.0571, 0.5617, 0.3913], ["O", "1a", 0.8372, 0.3341, 0.1015]], "relaxed_in": "r²SCAN+U (U = 2.4 eV on Ni)", "starting_structure": "a calculated one from the Alexandria database"}, "ground_state": {"method": "r²SCAN+U", "program": "dft", "energy_above_hull_meV_per_atom": 266, "magnetic_order": "antiferromagnetic"}, "notes_on_the_results": {"notes": ["Holes: 1.06 mₑ at 5° from a, 3.50 at 9° from b and 100 normal to the ab plane, with a harmonic mean of 2.42. Their density-of-states mass, with all bands and valleys, is 4.95 mₑ. At the edge's own wavevector, the next band of its spin lies 0.74 eV lower. Among the states within 0.1 eV of the edge, that vertical distance falls to about 0.47 eV.", "The magnetic cell is twice as large as the crystal's primitive cell. That folds the bands, so the next band can be the same one, brought from another wavevector.", "The remaining notes are on the crystal's structure and ground state.", "The crystal's relaxation moved far from the starting structure.", "Started from a learned potential's guess instead, DFT relaxes the crystal into another form, with space group P1 and 15.11 Å³ per atom, which is 7 meV per atom lower, and which the energy above the hull doesn't count."], "on_the_method": {"known_error": "We have no test on magnets or on bands as narrow as its electrons', whose masses depend strongly on the functional and the U, and whose real carriers often hop as small polarons."}}, "run_times": {"this_property": ["r²SCAN+U single point with band energies, 6 runs (16 atoms, 180 k-points, spin-polarised): from 28 s (bands at 2 k-points) to 87 s (bands at 305 k-points) on 16 vCPUs (AMD EPYC), summing to 6.3 min.", "BoltzTraP2, band interpolation and Boltzmann transport (16 atoms, 8 bands, 652 irreducible k-points): 15 s on 4 vCPUs (AMD EPYC).", "Together these used 1.7 vCPU-hours."]}}